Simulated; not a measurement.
{"formula": "ScPuO4", "space_group": "R-3m", "property": "relaxed structure and formation energy", "method": {"name": "r²SCAN", "program": "dft", "known_error": "On compounds of Pa to Cm in our tests, with or without rVV10, it missed over 50 measured formation enthalpies by 0.07 to 0.08 eV per atom and 147 volumes by 2.2% on average."}, "notes": ["A learned potential took the relaxation's first steps, and DFT finished it. No distortion of lower symmetry was looked for, except any that an order of spins or orbitals brings, so the crystal may be unstable against one.", "The values with spin–orbit coupling rest on a further run, with no atom moved and the spins started along c. All the others leave it out. With Pa to Cm we haven't tested the coupling's effect on the formation energy against measurement, and it can differ much between functionals and between programs.", "The hull is built from a list of measured and predicted phases of these elements, in the same method. Most of those were relaxed by a learned potential and then loosely by DFT, which in a few left the potential's cell as it was.", "In our tests the cohesive energies of 22 transition metals missed by 0.4 eV per atom on average, and a compound carries its elements' errors in proportion.", "In our tests the cohesive energies of Th to Cm missed by up to 1 eV per atom.", "The density takes Pu's mass number as 244.", "A label such as O1 counts that element's sites, in the structure's order.", "Our list of phases has no other structure of this formula, so none was compared.", "A partly filled 5f shell has several states in r²SCAN, and a calculation can end in one that is up to 0.1 eV per atom above the lowest, with another gap and another ranking of the magnetic orders.", "The moments on plutonium are the spins alone, without the orbital moment, which opposes the spin and is usually as large or larger. The real moments on plutonium, and their order, may be quite different, or they may vanish.", "Plutonium has no stable isotope, so this crystal is radioactive.", "r²SCAN can choose the wrong magnetic order, or give one to a crystal that really has none."], "values": {"formation_energy_eV_per_atom": -3.38, "energy_above_hull_meV_per_atom": 20, "cohesive_energy_eV_per_atom": 6.48, "band_gap_eV": 1.02, "gap_is_direct": false, "least_direct_gap_eV": 1.28, "density_g_per_cm3": 8.42, "volume_Å3_per_atom": 11.61, "magnetic_order": "ferromagnetic", "kind_of_order_is_decided_in_this_method": true, "net_moment_μB_per_formula_unit": 3.0, "formation_energy_with_spin_orbit_eV_per_atom": -3.427, "band_gap_with_spin_orbit_eV": 0.92, "dimensions_of_bonding": 3, "is_polar": false, "nearest_neighbours_Å": {"Pu–O": 2.09, "Sc–O": 2.14}, "neighbours": {"Sc": "8 O (2 at 2.14 and 6 at 2.30 Å) [ScO₈ cube]", "Pu": "8 O (2 at 2.09 and 6 at 2.28 Å) [PuO₈ cube]", "O1": "1 Sc at 2.14 Å and 3 Pu at 2.28 Å", "O2": "1 Pu at 2.09 Å and 3 Sc at 2.30 Å"}, "shortest_distances_of_other_pairs_Å": {"Sc–Pu": 3.56, "Sc–Sc": 3.78, "Pu–Pu": 3.78}, "lowest_mixture_of_other_formulas": [{"formula": "PuO2", "space_group": "Fm-3m", "share_of_atoms": 0.5, "formation_energy_eV_per_atom": -3.581, "structure_is_from": "the Materials Project"}, {"formula": "Sc2O3", "space_group": "Ia-3", "share_of_atoms": 0.417, "formation_energy_eV_per_atom": -3.857, "structure_is_from": "the Materials Project"}, {"formula": "O2", "space_group": "C2/m", "share_of_atoms": 0.083, "formation_energy_eV_per_atom": -0.028, "structure_is_from": "the Materials Project"}], "energy_above_that_mixture_meV_per_atom": 20}, "structure": {"cell": {"a": 3.783, "c": 16.86}, "sites": [["Sc", "3a", 0, 0, 0], ["Pu", "3b", 0, 0, 0.5], ["O", "6c", 0, 0, 0.1269], ["O", "6c", 0, 0, 0.376]], "relaxed_in": "r²SCAN", "before_relaxation": {"source": "a calculated one from the Open Quantum Materials Database", "space_group": "R-3m", "cell": {"a": 3.789, "c": 16.963}, "sites": [["Sc", "3a", 0, 0, 0], ["Pu", "3b", 0, 0, 0.5], ["O", "6c", 0, 0, 0.1257], ["O", "6c", 0, 0, 0.3746]]}}, "notes_on_the_results": {"notes": ["Through its 8 O, Sc shares edges with 6 Sc and 6 Pu. Through its 8 O, Pu shares edges with 6 Sc and 6 Pu.", "The formation energy is relative to hcp Sc (ferromagnetic in r²SCAN, unlike the real metal; the moments lower that metal by about 40 meV per Sc atom), distorted δ-Pu (not its usual form, antiferromagnetic in r²SCAN, unlike the real metal) and O₂ molecules.", "The relaxed crystal is itself among the listed phases, one from OQMD.", "The band gap is indirect, from Γ to the zone-boundary point k = (0.5, 0, 0.5). Both edges of the gap belong to the majority spin. The least direct gap within one spin lies at the zone-boundary point k = (0.5, 0, 0.5). r²SCAN puts the filled 5f levels of plutonium too high and the empty ones too low, so the real gap may be much wider than r²SCAN's, as it was by 1.5 to 2 eV in our tests of three dioxides. Here k is in the reciprocal axes of the conventional cell."]}, "run_times": {"relaxation_and_ground_state": ["The learned potential PET-OMat, first guess at the structure, which DFT may not use (6 atoms): 7 s on 4 vCPUs (Intel Xeon).", "r²SCAN single point, 16 runs: from 7 s (6 atoms, 108 k-points, spin-polarised, light settings) to 60 s (24 atoms, 196 k-points, spin-polarised) on 4 vCPUs (Intel Xeon), summing to 6.5 min.", "r²SCAN single point, 4 runs (spin-polarised, light settings): from 6 s (12 atoms, 64 k-points) to 33 s (24 atoms, 32 k-points) on 16 vCPUs, summing to 58 s.", "r²SCAN single point (24 atoms, 49 k-points, spin-polarised, light settings): 5 s on one H100 GPU.", "r²SCAN relaxation (6 atoms, 196 k-points, spin-polarised, 7 steps): 46 s on 4 vCPUs (Intel Xeon 6975P-C).", "r²SCAN single point with band energies, 3 runs (6 atoms, spin-polarised): from 8 s (108 k-points, bands at 13 k-points) to 45 s (784 k-points, bands at 9 k-points) on 4 vCPUs, summing to 84 s.", "r²SCAN+SOC single point with band energies (6 atoms, 108 k-points, bands at 13 k-points): 42 s on 4 vCPUs (Intel Xeon Platinum 8259CL).", "Together these used 54 vCPU-minutes and 5 s of an H100."]}}